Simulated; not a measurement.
{"material": "amorphous Si₅₄Zr₂₅Al₂₁ oxynitride with 51% N", "nominal_atomic_percent": {"Al": 8.37, "N": 30.68, "O": 29.48, "Si": 21.51, "Zr": 9.96}, "how_its_cells_were_made": "The learned potential PET-MAD-S 1.6 cooled 6 melts of about 98 atoms (starting temperature 3700 to 4200 K) at 81 to 93 K/ps, with its pressure corrected to DFT's, to 45% of their starting temperature, and then to 300 K in a few ps. VASP, in r²SCAN+rVV10 without spin, then relaxed each glass's atoms and volume at 0 K. Springs kept the hot anions from pairing. So fast a quench leaves more disorder than a real glass has, and the composition may really crystallise or unmix.", "cell": "Number 4 of 6. One cell's values scatter about the glass's.", "atoms_in_the_cell": {"Al": 8, "N": 30, "O": 29, "Si": 21, "Zr": 10}, "structure": {"method": "A learned potential's quench, last relaxed in r²SCAN+rVV10 by our DFT code.", "cubic_cell_side_angstrom": 10.543, "positions_angstrom": {"Al": [[7.34, 6.23, 1.86], [4.42, 6.27, 0.78], [7.4, 1.83, 3.08], [1.39, 2.26, 6.85], [10.06, 5.71, 0.31], [1.38, 9.47, 5.07], [4.2, 3.26, 7.09], [4.09, 1.33, 0.74]], "N": [[4.92, 7.75, 10.19], [3.17, 6.82, 2.07], [7.52, 0.28, 6.92], [7.98, 5.66, 3.61], [6.0, 3.12, 3.44], [8.66, 2.43, 4.26], [3.03, 9.69, 5.77], [6.86, 0.06, 2.61], [6.05, 2.65, 6.65], [9.75, 1.95, 0.11], [2.21, 0.8, 8.0], [7.88, 2.73, 9.16], [0.32, 9.3, 0.83], [2.37, 1.67, 0.13], [1.52, 8.82, 3.37], [5.79, 4.5, 8.58], [10.54, 6.69, 2.23], [5.82, 5.32, 1.51], [8.88, 8.44, 6.79], [10.32, 2.05, 7.83], [5.44, 0.53, 4.86], [7.25, 8.06, 1.66], [0.07, 10.46, 5.94], [3.24, 2.01, 5.98], [9.94, 6.5, 4.96], [8.36, 4.01, 6.88], [2.17, 3.52, 8.08], [3.59, 5.07, 10.14], [5.11, 2.85, 0.6], [10.01, 4.51, 9.25]], "O": [[2.38, 8.67, 9.48], [1.07, 4.74, 0.57], [0.44, 1.72, 2.85], [7.03, 8.56, 4.33], [4.88, 0.1, 7.27], [6.53, 5.79, 5.99], [7.29, 8.73, 8.99], [8.47, 5.54, 0.78], [4.2, 1.08, 2.54], [4.24, 2.5, 8.84], [10.52, 4.34, 3.3], [3.08, 9.34, 1.26], [4.18, 4.43, 5.67], [0.03, 9.34, 8.65], [9.33, 9.12, 3.09], [4.44, 9.14, 3.32], [6.31, 8.24, 6.84], [4.07, 6.51, 7.35], [2.08, 5.91, 5.55], [4.66, 10.38, 10.35], [2.83, 3.74, 3.11], [0.98, 8.12, 6.41], [0.16, 5.82, 7.35], [0.45, 6.97, 9.88], [7.54, 2.75, 1.5], [8.01, 6.25, 8.19], [4.28, 7.06, 4.81], [0.48, 2.7, 5.35], [7.43, 0.48, 0.03]], "Si": [[6.05, 0.94, 6.42], [5.27, 0.06, 3.28], [0.66, 6.56, 6.0], [3.02, 8.43, 2.6], [3.7, 5.98, 5.85], [0.77, 8.59, 9.89], [0.13, 8.45, 2.34], [7.02, 3.46, 7.89], [3.3, 0.45, 6.79], [9.21, 5.18, 7.89], [9.68, 5.81, 3.46], [7.56, 9.21, 7.46], [2.59, 2.04, 9.04], [10.32, 2.77, 3.89], [3.72, 8.97, 10.34], [9.67, 2.83, 9.15], [8.01, 1.95, 0.09], [4.73, 3.85, 9.81], [10.35, 9.19, 7.05], [7.68, 9.09, 2.91], [6.0, 3.69, 1.76]], "Zr": [[1.73, 5.17, 9.16], [9.25, 1.47, 6.29], [4.02, 2.65, 4.16], [1.86, 5.28, 2.28], [7.93, 7.15, 5.46], [5.94, 6.61, 8.32], [6.56, 9.28, 0.19], [0.67, 0.93, 1.03], [7.18, 4.17, 4.99], [4.82, 8.87, 5.46]]}}, "density": {"method": "The volume that VASP's r²SCAN+rVV10 gave after the learned potential's quench.", "known_error": "It was 4% from the measured density (root mean square) in 45 oxide glasses and dense films.", "g_per_cm3": 3.69}, "thermal_conductivity": {"method": "Calculated by the harmonic theory of Allen and Feldman, in r²SCAN+rVV10 without spin, by our plane-wave PAW DFT code. That relaxed the cell's atoms again at its volume, to 0.003 eV/Å, and found its force constants by perturbation theory, at 500 eV and Γ. They were interpolated to 4×4×4 wavevectors, with the long-ranged forces of the Born charges. A mode's diffusivity sums its couplings to the others by the heat flux, and we gave that sum's delta function a Gaussian's standard deviation of 1.5 meV, which is four spacings of the lower half of the modes. The modes have Bose–Einstein statistics, and the structure is frozen at every temperature. Anharmonicity, the long free paths of sound waves, any electrons' heat and a film's interfaces are left out.", "known_error": "It usually reads low, and it failed its check on films. For about 55 bulk oxide glasses at room temperature, it gave a median 0.8 of the measured value, and 0.65 to 1.1 for eight in ten. About a quarter of those were measured as diffusivities, which we multiplied by our own heat capacities. For 19 oxide and nitride films the median was 0.8 too, but that range was 0.5 to 1.6, and it predicted the changes between one laboratory's films no better than assuming none. In–Zn and In–Ga–Zn oxides read 0.45 to 0.75, and no oxide of Hf or Zr could be checked. Other temperatures are nearly unchecked, and the cold values can be much lower still, as Si₃N₄'s was at 100 K.", "at_300_k_w_per_m_k": 0.989, "along_x_y_and_z_at_300_k_w_per_m_k": [1.04, 0.937, 0.989], "by_temperature_w_per_m_k": {"100 K": 0.425, "150 K": 0.632, "200 K": 0.787, "250 K": 0.902, "300 K": 0.989, "400 K": 1.11, "500 K": 1.17, "600 K": 1.22}}, "dielectric_response": {"method": "Perturbation theory in r²SCAN+rVV10 by our DFT code, on a shifted 2×2×2 mesh, with the ions' part from the harmonic modes at Γ. One soft mode can dominate that part in a cell.", "known_error": "These weren't themselves checked against measurements. In 356 oxide cells both constants were a median 2% above those of a method in VASP, whose static constant erred by about 25% against measured oxides. That one was 1.6 to 1.8 times too high for five of nine films with much La or Zr, and only 0.4 to 0.6 of the four highest measured constants, those of Nb₂O₅, SrTa₂O₆, LaLuO₃ and a bismuth borate.", "electronic_dielectric_constant": 4.12, "static_dielectric_constant": 13.1, "mean_born_charges_e": {"Al": 2.87, "N": -2.56, "O": -2.18, "Si": 3.35, "Zr": 4.66}}, "run_times": ["r²SCAN+rVV10 relaxation, perturbation theory with a field and Allen–Feldman sums in our DFT code (98 atoms): 343 s on 16 vCPUs (AMD EPYC)."]}